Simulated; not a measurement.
{"formula": "Rb3KAg2Sb2", "space_group": "Pm", "property": "band gap under pressure", "method": {"name": "r²SCAN+rVV10, from cells of slightly less and more volume with the shape and atoms relaxed, at 0 K", "program": "dft", "known_error": "In our tests of r²SCAN on nine mostly stiff crystals without moments, the gap's dE/d ln V was on average 1.0 eV from the measured one and its dE/dP 7 meV per GPa, though a soft crystal's error per GPa can be many times that."}, "notes": ["The slopes leave out spin–orbit coupling, which can change them.", "The remaining notes are on the crystal's structure and ground state.", "The gap in r²SCAN+rVV10 is typically 20 to 30% too narrow, by our tests."], "caution": "Some of these results are doubtful; see the notes after them.", "structure": {"cell": {"a": 6.672, "b": 6.372, "c": 6.99, "beta": 104.3}, "sites": [["Rb", "1a", 0, 0, 0], ["Rb", "1a", 0.3501, 0, 0.6661], ["Rb", "1b", 0.0669, 0.5, 0.3547], ["K", "1b", 0.7202, 0.5, 0.6869], ["Ag", "2c", 0.5327, 0.249, 0.1811], ["Sb", "1a", 0.7885, 0, 0.4436], ["Sb", "1b", 0.2852, 0.5, 0.9138]], "relaxed_in": "r²SCAN+rVV10", "starting_structure": "a calculated one from the Open Quantum Materials Database"}, "values": {"gap_slope_with_pressure_meV_per_GPa": 6.9, "gap_slope_with_log_volume_eV": -0.13, "least_direct_gap_slope_with_log_volume_eV": 0.52, "hydrostatic_bulk_modulus_GPa": 19.3}, "ground_state": {"method": "r²SCAN+rVV10", "program": "dft", "energy_above_hull_meV_per_atom": 3, "band_gap_eV": 1.44, "band_gap_with_spin_orbit_eV": 1.42, "magnetic_order": "none"}, "notes_on_the_results": {"notes": ["With 2% less and more volume (steps of 0.02 in ln V), and the shape and atoms relaxed, the pressure changes by +0.40 and −0.37 GPa, which is a bulk modulus of 19.3 GPa. Each 1% of volume changes a by 0.34%, b by 0.42% and c by 0.28%, and the angles too.", "The r²SCAN+rVV10 gap changes by +2 meV when squeezed and by −3 meV when stretched, so dE/d ln V is −0.13 eV and dE/dP is 6.9 meV per GPa.", "The least direct gap changes by −12 meV when squeezed and by +9 meV when stretched, so its dE/d ln V is 0.52 eV and its dE/dP is −27.2 meV per GPa.", "A slope of under 1 eV in the volume is within the method's error, so even its sign is unsure."]}, "run_times": {"this_property": ["r²SCAN+rVV10 relaxation in a fixed cell, 7 runs (8 atoms, 150 k-points): from 12 s (3 steps) to 46 s (4 steps) on 16 vCPUs, summing to 3.2 min.", "r²SCAN+rVV10 single point with band energies, 3 runs (8 atoms, 36 k-points, bands at 60 k-points): 11 to 13 s each on 16 vCPUs (Intel Xeon), summing to 35 s.", "Together these used 60 vCPU-minutes."]}}